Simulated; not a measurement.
{"formula": "Bi3(O2)(PO4)3", "space_group": "C2", "property": "Bader charges", "method": {"name": "r²SCAN, with Bader's analysis of the density", "program": "our DFT code", "known_error": "In our tests on over 100 crystals, our DFT code's and VASP's mean charges of an element differed by 0.01 e in the median, and by about 0.3 e at most, in perchlorates, where our DFT code's match a calculation with all the electrons."}, "notes": ["Sites are numbered by element in the order of the structure's list, and are given only where an element's atoms differ by 0.05 e or more.", "A Bader charge is not an oxidation state: in a salt it's usually smaller, and in an alloy it also counts how the atoms share the space.", "Our own script averages the atoms' charges, and gives any maximum of the density on a bond between two like atoms of a non-metal or metalloid to those atoms.", "The values leave out spin–orbit coupling.", "The remaining notes are on the crystal's structure and ground state.", "Where the moments lie on non-metals, the gap in r²SCAN can be far narrower than a hybrid functional's.", "r²SCAN can choose the wrong magnetic order, or give one to a crystal that really has none."], "caution": "The crystal's structure or ground state is in some doubt; see the notes after the results.", "structure": {"cell": {"a": 12.227, "b": 7.071, "c": 6.471, "beta": 90.53}, "sites": [["Bi", "2a", 0, 0, 0], ["Bi", "4c", 0.2444, 0.7321, 0.333], ["P", "2b", 0, 0.042, 0.5], ["P", "4c", 0.2217, 0.709, 0.8316], ["O", "4c", 0.0154, 0.4436, 0.0888], ["O", "4c", 0.0607, 0.9203, 0.3398], ["O", "4c", 0.0796, 0.1653, 0.6275], ["O", "4c", 0.1214, 0.7712, 0.9569], ["O", "4c", 0.1879, 0.1747, 0.0052], ["O", "4c", 0.1974, 0.529, 0.7042], ["O", "4c", 0.2453, 0.3597, 0.3286]], "relaxed_in": "r²SCAN", "starting_structure": "a calculated one from the Alexandria database"}, "values": {"mean_charges_e": {"Bi": 2.16, "P": 3.87, "O": -1.29}, "charges_of_unlike_sites_e": {"O1": -0.01, "O2": -1.52, "O3": -1.5, "O4": -1.5, "O5": -1.51, "O6": -1.5, "O7": -1.51}, "mean_basin_volumes_Å3": {"Bi": 17.8, "P": 2.8, "O": 15.0}}, "ground_state": {"method": "r²SCAN", "program": "our DFT code", "energy_above_hull_meV_per_atom": 17, "magnetic_order": "ferromagnetic", "kind_of_order_is_decided_in_this_method": false}, "notes_on_the_results": {"notes": ["The basins leave out 3% of the cell, where the density is under 0.001 electrons per bohr³.", "The remaining notes are on the crystal's structure and ground state.", "Learned potentials relaxed some other structures of this formula and put them higher, and DFT didn't calculate them, so one may still be lower.", "The magnetic order is undecided, since the lowest states are too close to rank with confidence."]}, "run_times": {"this_property": ["Our DFT code, r²SCAN single point with Bader charges (20 atoms, 162 k-points, spin-polarised): 51 s on 16 vCPUs (AMD EPYC)."]}}